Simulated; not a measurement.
{"formula": "HgZnSe2", "space_group": "Pna2_1", "property": "doping limits", "method": {"name": "r²SCAN+rVV10 supercells of the charged native defects, at one k-point, corrected for their size, and set against HSE06's band edges", "program": "VASP 6.6.1, with our DFT code for the band edges and the permittivity, and pydefect 0.10.1 for the correction", "known_error": "Where two crystals' limits differed by 0.75 eV or more, the one with the lower value had reached the higher measured carrier density in 26 of 26 p-type pairs, mostly against three oxides, and 36 of 47 n-type ones, and in wide gaps the limits can be too hopeful by 0.7 eV or more."}, "notes": ["The limits are from vacancies of Hg, Zn and Se; interstitial Hg, Zn and Se; the antisites Se on Hg, Se on Zn, Hg on Se and Zn on Se. Net charges are in brackets, with any spin. With its electrons paired, each is taken at its usual charges, or, if it has none, at growing charges of both signs, up to one that is too great for it, and beyond 4 only as far as its ions' full charges lead. Unpaired electrons are tried where one of those states has a level for them. A listed state needn't be the defect's stable one anywhere in the gap, and at a high charge may include carriers that the host traps beside it. The supercell has 48 atoms, and its images lie 9.9 Å apart. There, at one mean-value k-point, away from Γ, VASP relaxed 65 defect structures with PBEsol, and then, with r²SCAN+rVV10, each defect's best at each charge that it held. A relaxation stops, often at its first step in the second functional, once it is predicted to gain under 4 meV more in the first or 8 meV in the second, and that gain is counted. One that runs out of steps may have up to 50 meV left. The size correction (after Kumagai and Oba) uses a static permittivity of 13.9 to 15.2 by axis.", "A limit is the Fermi level at which the first of these native defects costs nothing, and says nothing of whether a dopant dissolves or is shallow.", "The remaining notes are on the crystal's structure and ground state.", "Without spin–orbit coupling, a narrow gap in r²SCAN+rVV10 of a compound of Sb, Te, Hg or Tl can be too wide as well as too narrow."], "caution": "Some of these results are doubtful; see the notes after them.", "values": {"host_band_gap_eV": 1.07, "p_type_limit_above_valence_band_eV": -0.33, "n_type_limit_below_conduction_band_eV": -0.31, "growth_for_these_limits": "the best for each doping"}, "structure": {"cell": {"a": 7.162, "b": 8.323, "c": 6.83}, "sites": [["Hg", "4a", 0.0875, 0.1241, 0], ["Zn", "4a", 0.0788, 0.6255, 0.0027], ["Se", "4a", 0.0678, 0.6113, 0.6452], ["Se", "4a", 0.0963, 0.1387, 0.6113]], "relaxed_in": "r²SCAN+rVV10", "starting_structure": "a calculated one from the Alexandria database"}, "ground_state": {"method": "r²SCAN+rVV10", "program": "our DFT code", "energy_above_hull_meV_per_atom": 20, "magnetic_order": "none"}, "notes_on_the_results": {"notes": ["Aligned by the mean electrostatic potential, HSE06's valence-band top lies 0.28 eV below r²SCAN+rVV10's, and its conduction-band bottom 0.28 eV above r²SCAN+rVV10's, whose gap is 0.51 eV with the supercell's settings. These values leave out spin–orbit coupling, which narrows the ground state's gap by 0.10 eV. The chemical potentials are bounded by the crystal's competing phases, calculated in our DFT code with r²SCAN+rVV10 at 0 K. Any lower form of its own formula is ignored. These energies put the crystal 20 meV per atom above its competing phases of other formulas, which is within the functional's error, so it is taken as level with them, which narrows the chemical potentials' range or fixes them.", "p-type limit: −0.33 eV, counted from the valence-band top into the gap, and so inside the band. Only with the Fermi level there would interstitial Zn (2+) cost nothing. This is with chemical potentials, counted from the elements at 0 K, of −0.51 eV for Hg, −1.66 eV for Zn and 0.00 eV for Se, in equilibrium with elemental Se, solid HgSe from the Materials Project and solid ZnSe from the Materials Project.", "In that growth, with the Fermi level at the valence-band top, the formation energies, in the order in which the donors would pin it, are 0.66 eV for interstitial Zn (2+), 0.77 eV for Se on Zn (2+), 0.93 eV for interstitial Hg (2+), 0.97 eV for Hg on Se (2+), 0.99 eV for Se on Hg (2+), 1.03 eV for the Se vacancy (2+), 1.04 eV for Se on Zn (+, spin 1/2), 1.08 eV for Se on Hg (+, spin 1/2), 2.39 eV for Zn on Se (2+), 1.71 eV for interstitial Hg (+, spin 1/2), 2.16 eV for the Se vacancy (+, spin 1/2), 2.16 eV for Hg on Se (+, spin 1/2) and 3.26 eV for Zn on Se (+, spin 1/2). Interstitial Zn (2+) has 4 Se at 2.42 to 2.65 Å and 1 Hg at 2.84 Å, and one Hg atom has moved 1.4 Å away from it.", "n-type limit: −0.31 eV, counted from the conduction-band bottom into the gap, and so inside the band. Only with the Fermi level there would the Zn vacancy (2−) cost nothing. This is with chemical potentials, counted from the elements at 0 K, of 0.00 eV for Hg, −1.15 eV for Zn and −0.51 eV for Se, in equilibrium with elemental Hg, solid HgSe from the Materials Project and solid ZnSe from the Materials Project.", "In that growth, with the Fermi level at the conduction-band bottom, the formation energies, in the order in which the acceptors would pin it, are 0.61 eV for the Zn vacancy (2−), 0.84 eV for the Hg vacancy (2−), 1.89 eV for the Se vacancy (2−), 1.23 eV for the Zn vacancy (−, spin 1/2), 3.00 eV for Hg on Se (2−), 6.89 eV for Zn on Se (4−), 1.75 eV for the Hg vacancy (−, spin 1/2), 3.57 eV for interstitial Se (2−), 1.90 eV for the Se vacancy (−, spin 1/2), 6.02 eV for Zn on Se (3−, spin 1/2), 4.17 eV for Zn on Se (2−), 2.52 eV for Hg on Se (−, spin 1/2), 3.14 eV for interstitial Se (−, spin 1/2) and 3.70 eV for Zn on Se (−, spin 1/2). Where a defect costs more at a greater charge, by these energies it never takes that charge with the Fermi level in the gap. For Hg on Se (4−) and a lower form of Zn on Se (4−) there is only a rough estimate from PBEsol, by which each would pin the Fermi level later. Around the Zn vacancy (2−), its 4 nearest Se (at first 2.44 Å away) move about 0.2 Å inwards.", "Se on Hg (4+), Se on Hg (3+), Se on Zn (4+), Se on Zn (3+), Hg on Se (4+), Hg on Se (3+), Zn on Se (4+) and Zn on Se (3+) are left out, since each doesn't hold that charge here, and takes electrons from the valence band or from distant atoms. Whether a defect holds a charge was tested only in PBEsol or r²SCAN, so a state that is left out might be held with the Fermi level between r²SCAN's band edge and HSE06's. The p-type limit lies beyond r²SCAN's own band edge, so such a state could pin the Fermi level sooner. A hole or an electron in a wide orbital that is made of a band's own states is taken to move with that band's edge from r²SCAN to HSE06. The formation energies above include that change, which is 0.28 eV for the Hg vacancy (−, spin 1/2) and 0.28 eV for Zn on Se (3−, spin 1/2).", "Another form of this crystal is 3 meV per atom lower, so this one may be unstable to a distortion that this supercell can't hold."]}, "run_times": {"this_property": ["Our DFT code, r²SCAN single point, 2 runs (16 atoms): 31 s (36 k-points) and 46 s (96 k-points) on 4 vCPUs (AMD EPYC).", "Our DFT code, r²SCAN single point with band energies (16 atoms, 72 k-points, bands at 93 k-points): 37 s on 16 vCPUs (AMD EPYC).", "Our DFT code, r²SCAN single point with band energies, 2 runs (16 atoms, bands at 4 k-points): 30 s (54 k-points) and 61 s (72 k-points) on 4 vCPUs (AMD EPYC).", "Our DFT code, HSE06 single point (16 atoms, 54 k-points): 2.6 min on 32 vCPUs (AMD EPYC).", "Our DFT code, r²SCAN DFPT Γ-point phonons, permittivity and Born charges with their ground state (16 atoms, 96 k-points, further k-points of its own for the field's response): 5.2 min on 16 vCPUs (AMD EPYC).", "pydefect, finite-size charge corrections, 92 runs: 2 to 3 s each on 4 vCPUs, summing to 3.2 min.", "Its runs, timed or not, include those on the perfect crystal, and any on an element, but not those behind its hull of competing phases."]}}